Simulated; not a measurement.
{"formula": "Hf5Ru4Cu", "space_group": "P4/mmm", "property": "orbital make-up of the electronic states", "method": {"name": "r²SCAN, with Löwdin's projections of the states", "program": "our DFT code", "known_error": "In our tests on 61 crystals, our DFT code and VASP agreed within 0.05 eV on a centre and 1 point on a share nine times in ten, but another choice of orbitals often changes a share by 10 to 60% of itself, and typically moves a centre by 0.1 eV, or by 0.3 for an early metal's d and 0.7 for a metal's p."}, "notes": ["Our DFT code projects the states on free atoms' orbitals, made orthogonal by Löwdin's method, and our own script averages over energy, so counts and shares are approximate.", "A shell's centre is the mean energy of the middle 80% of its filled states, over all its element's atoms, and its marks are the means around their 10% and 90% points. Its count includes its share of the bonds, so a formally empty shell has one too.", "Energies are from the Fermi level, and states are counted down to −12 eV, or −17 for Hf 5d. A shell may have gaps between its marks, so its centre is a mean and needn't be a level. Weight in a distant band can pull a mark far out, and the centre too.", "Densities of states are of both spins, and are converged to about 5%, except beside narrow peaks and in dips. Those at the Fermi level are averaged over about 0.1 eV, so beside a steep edge they take in its tail.", "The rest of the states lies in shells that aren't named, such as most elements' outer s, or in no orbital, as between the atoms. Most metals' empty p shells aren't projected on, so their neighbours' counts and shares take in part of that weight.", "These states are calculated without spin–orbit coupling, which would split Hf 5d."], "values": {"filled_shells": {"Hf 5d": {"electrons_per_atom": 2.9, "centre_eV": -2.87, "lower_mark_eV": -4.7, "upper_mark_eV": -0.7}, "Ru 4d": {"electrons_per_atom": 7.4, "centre_eV": -2.82, "lower_mark_eV": -4.4, "upper_mark_eV": -1.5}, "Cu 3d": {"electrons_per_atom": 9.6, "centre_eV": -3.46, "lower_mark_eV": -4.2, "upper_mark_eV": -2.5}}, "states_at_the_fermi_level_per_eV_per_atom": 0.33, "mean_states_per_eV_per_atom_in_ranges_from_the_fermi_level": {"−1.5 to 0 eV": 0.5, "−0.3 to 0 eV": 0.35, "0 to 0.3 eV": 0.31, "0 to 1.5 eV": 0.7}, "shares_at_the_fermi_level_percent": {"Hf 5d": 59, "Ru 4d": 15, "Cu 3d": 5, "the rest": 21}, "states_at_the_fermi_level_per_eV_per_atom_of_its_element": {"Hf 5d": 0.39, "Ru 4d": 0.13, "Cu 3d": 0.16}}, "structure": {"cell": {"a": 3.217, "c": 16.294}, "sites": [["Hf", "1a", 0, 0, 0], ["Hf", "2g", 0, 0, 0.1992], ["Hf", "2g", 0, 0, 0.3991], ["Ru", "2h", 0.5, 0.5, 0.0996], ["Ru", "2h", 0.5, 0.5, 0.2994], ["Cu", "1d", 0.5, 0.5, 0.5]], "relaxed_in": "r²SCAN", "starting_structure": "a calculated one from the Alexandria database"}, "ground_state": {"method": "r²SCAN", "program": "our DFT code", "energy_above_hull_meV_per_atom": 20, "magnetic_order": "none"}, "notes_on_the_results": {"notes": ["Within 1.5 eV of the Fermi level the density of states, per eV and atom and averaged over about 0.1 eV, is highest (1.17) at +1.40 eV. Within 1.5 eV of the Fermi level it is lowest (0.29) at +0.20 eV."]}, "run_times": {"this_property": ["Our DFT code, r²SCAN single point with density of states (10 atoms, 363 k-points, 1,600-point k-mesh for the density of states): 33 s on 16 vCPUs (Intel Xeon)."]}}